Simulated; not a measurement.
{"formula": "SrCaSn", "space_group": "P4/nmm", "property": "spin–orbit splittings at the band edges", "method": {"name": "r²SCAN with spin–orbit coupling", "program": "dft", "known_error": "In our tests on 11 semiconductors with no atom heavier than tellurium, r²SCAN's split-off energies were typically 5% under the measured ones (in Carrier and Wei, arXiv:cond-mat/0403409), while its gaps are usually too narrow, and its spin splittings have had only one test against measurement (Sakano et al., arXiv:1205.3005)."}, "notes": ["The bands, and so the gap, were made self-consistent with spin–orbit coupling, with no atom moved.", "The crystal has an inversion, which with time reversal keeps every level twofold, so no band's spins are split.", "The remaining notes are on the crystal's structure and ground state.", "With spin–orbit coupling a gap in r²SCAN is usually too narrow, so it needn't be nearer the real one than the gap without."], "caution": "The crystal's structure or ground state is in some doubt; see the notes after the results.", "structure": {"origin_choice": 2, "cell": {"a": 5.117, "c": 8.274}, "sites": [["Sr", "2c", 0.25, 0.25, 0.3596], ["Ca", "2a", 0.75, 0.25, 0], ["Sn", "2c", 0.25, 0.25, 0.7647]], "relaxed_in": "r²SCAN", "starting_structure": "a calculated one from the Alexandria database"}, "values": {"r²SCAN_gap_without_the_coupling_eV": 0.45, "r²SCAN_gap_with_the_coupling_eV": 0.34, "valence_top_at": "Γ", "conduction_bottom_at": "M", "valence_spin_splitting_meV": 0, "valence_spin_splitting_coefficient_α_eV_Å": 0, "conduction_spin_splitting_meV": 0, "conduction_spin_splitting_coefficient_α_eV_Å": 0}, "ground_state": {"method": "r²SCAN", "program": "dft", "energy_above_hull_meV_per_atom": 55, "magnetic_order": "none"}, "notes_on_the_results": {"notes": ["Without the coupling, neither edge is a threefold level that lies clear of the other bands, so no split-off energy is given.", "The remaining notes are on the crystal's structure and ground state.", "The crystal lies 55 meV per atom above another structure of this formula, a measured one (COD 1528699) in space group Pnma.", "In r²SCAN, a gap as narrow as this crystal's is often half the real one, or less."]}, "run_times": {"this_property": ["r²SCAN+SOC single point with band energies (6 atoms, 64 k-points, with a search for the band edges over many further k-points): 12 s on 16 vCPUs (Intel Xeon)."]}}